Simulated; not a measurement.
{"formula": "Fe14GaAl", "space_group": "Cmmm", "property": "Bader charges", "method": {"name": "r²SCAN, with Bader's analysis of the density", "program": "our DFT code", "known_error": "In our tests on over 100 crystals, our DFT code's and VASP's mean charges of an element differed by 0.01 e in the median, and by about 0.3 e at most, in perchlorates, where our DFT code's match a calculation with all the electrons."}, "notes": ["Sites are numbered by element in the order of the structure's list, and are given only where an element's atoms differ by 0.05 e or more.", "A Bader charge is not an oxidation state: in a salt it's usually smaller, and in an alloy it also counts how the atoms share the space.", "Our own script averages the atoms' charges, and gives any maximum of the density on a bond between two like atoms of a non-metal or metalloid to those atoms.", "Electrons between the atoms, as in an electride, count as an atom's unless the density has a maximum there.", "The remaining notes are on the crystal's structure and ground state.", "r²SCAN puts the magnetic metals Cr, Fe and Co too low in energy beside many of their compounds, so one that has been made can seem unstable, most of all where that element is among its competing phases.", "r²SCAN can give a metal moments that are too large, or that the real one lacks, and can choose the wrong order."], "structure": {"cell": {"a": 5.925, "b": 8.041, "c": 8.019}, "sites": [["Fe", "2a", 0, 0, 0], ["Fe", "2b", 0.5, 0, 0], ["Fe", "4e", 0.25, 0.25, 0], ["Fe", "4f", 0.25, 0.25, 0.5], ["Fe", "8n", 0, 0.2482, 0.2544], ["Fe", "8o", 0.251, 0, 0.244], ["Ga", "2c", 0.5, 0, 0.5], ["Al", "2d", 0, 0, 0.5]], "relaxed_in": "r²SCAN", "starting_structure": "a calculated one from the Alexandria database"}, "values": {"mean_charges_e": {"Fe": -0.09, "Ga": -0.15, "Al": 1.37}, "charges_of_unlike_sites_e": {"Fe1": 0.0, "Fe2": -0.02, "Fe3": 0.05, "Fe4": -0.38, "Fe5": -0.01, "Fe6": -0.12}, "mean_basin_volumes_Å3": {"Fe": 12.2, "Ga": 13.2, "Al": 7.6}}, "ground_state": {"method": "r²SCAN", "program": "our DFT code", "energy_above_hull_meV_per_atom": 23, "magnetic_order": "ferromagnetic"}, "run_times": {"this_property": ["Our DFT code, r²SCAN single point with Bader charges (16 atoms, 1,152 k-points, spin-polarised): 2.5 min on 16 vCPUs (AMD EPYC)."]}}